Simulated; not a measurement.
{"formula": "AgSeO3", "space_group": "P2_1/m", "property": "magnetic ground state among collinear orders", "method": {"name": "r²SCAN+rVV10", "program": "dft", "known_error": "On oxides and halides that come out as metals without a U in our tests, it told rightly whether a magnet has a net moment or is an antiferromagnet in 25 of 44, and gave moments to 32 of 38 that have no magnetic order. Its competing phases and elements may have used any of our builds. Put on one zero, their energies agreed within 0.13 meV per atom in nine of ten, but about one magnetic run in fifty ended in another state."}, "notes": ["The moments are spins alone, and a site's is that within a sphere whose radius is about 0.4 of its atom's shortest bond.", "A label such as O2 counts that element's sites, in the structure's order.", "Without a U, r²SCAN+rVV10 can turn an insulating oxide or halide with moments into a metal.", "r²SCAN+rVV10 can give a metal moments that are too large, or that the real one lacks, and can choose the wrong order."], "caution": "Some of these results are doubtful; see the notes after them.", "values": {"magnetic_order": "ferromagnetic", "kind_of_order_is_decided_in_this_method": false, "net_moment_μB_per_formula_unit": 0.43, "magnetisation_T": 0.072, "site_moments_μB": {"Ag": 0.22, "O2": 0.08}, "spin_polarisation_at_fermi_level_percent": -69, "list_of_orders": [{"order": "parallel spins", "energy_meV_per_magnetic_atom": 0}, {"order": "spins opposed in all of the Ag–Ag pairs at 3.92 Å, none at 5.69 Å and all at 7.10 Å", "energy_meV_per_magnetic_atom": 0.0}, {"order": "spins opposed in all of the Ag–Ag pairs at 3.92 Å, all at 5.69 Å and none at 7.10 Å", "energy_meV_per_magnetic_atom": 0.1}, {"order": "spins opposed in none of the Ag–Ag pairs at 3.92 Å, all at 5.69 Å and all at 7.10 Å", "energy_meV_per_magnetic_atom": 0.4}]}, "structure": {"cell": {"a": 3.738, "b": 5.32, "c": 7.098, "beta": 95.05}, "sites": [["Ag", "2e", 0.2283, 0.25, 0.3438], ["Se", "2e", 0.3021, 0.25, 0.8269], ["O", "2e", 0.7315, 0.25, 0.9251], ["O", "4f", 0.2776, 0.003, 0.6736]], "relaxed_in": "r²SCAN+rVV10", "starting_structure": "a calculated one from the Alexandria database"}, "ground_state": {"method": "r²SCAN+rVV10", "program": "dft", "energy_above_hull_meV_per_atom": 125}, "notes_on_the_results": {"notes": ["By their coarse meshes of k-points, the list's energies can be several meV off.", "The polarisation is averaged over about 0.1 eV, and is negative since it favours the minority spin.", "Another structure of this formula, one built by analogy in space group Pnma, lies 105 meV per atom below the crystal.", "The magnetic order is undecided, since the lowest states are too close to rank with confidence. One of them has opposed spins and no net moment, and the values are for another.", "This is the lowest state found from 19 collinear starts. The list's distances and energies, per Ag, are from rougher runs with fewer k-points, on the structure relaxed from parallel spins. The list leaves out further states, from +4.5 up."]}}